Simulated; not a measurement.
{"formula": "Cs2NaPuBr6", "space_group": "Fm-3m", "property": "magnetic ordering temperature, exchange couplings and magnons", "method": {"name": "r²SCAN+U (U = 1 eV on Pu) fit to collinear orders' energies, with a classical Monte Carlo", "program": "The DFT code and UppASD 6.0.2", "known_error": "Our tests had too few crystals with such spins to give its error."}, "notes": ["These values belong to the calculated collinear order, which may well not be the real one, and another order would have others.", "The couplings are from the energies of collinear orders, with the relaxed crystal held. 8 runs were made, in cells of up to 40 atoms. The k-meshes have 9 to 18 points.", "The Curie–Weiss temperature is much rougher than an ordering temperature, and can have the wrong sign where couplings compete.", "With the same couplings, quantum spins S would have mean-field and Curie–Weiss temperatures (S + 1)/S times as large as these classical ones.", "With a U the couplings and magnons may still be too strong. Classical spins order too low, which can hide that in the temperature.", "The remaining notes are on the crystal's structure and ground state.", "With spin–orbit coupling a gap in r²SCAN+U is usually too narrow, so it needn't be nearer the real one than the gap without.", "r²SCAN+U can choose the wrong magnetic order, or give one to a crystal that really has none."], "caution": "Some of these results are doubtful; see the notes after them.", "values": {"curie_temperature_K": null}, "structure": {"cell": {"a": 11.489}, "sites": [["Cs", "8c", 0.25, 0.25, 0.25], ["Na", "4a", 0, 0, 0], ["Pu", "4b", 0.5, 0.5, 0.5], ["Br", "24e", 0.251, 0, 0]], "relaxed_in": "r²SCAN+U (U = 1 eV on Pu)", "starting_structure": "a calculated one from the Alexandria database"}, "ground_state": {"method": "r²SCAN+U", "program": "dft", "energy_above_hull_meV_per_atom": 0, "magnetic_order": "ferromagnetic", "kind_of_order_is_decided_in_this_method": false}, "notes_on_the_results": {"notes": ["The fit is too poor for any of the figures below to be given as a value. Such a misfit comes from couplings of more than two spins, from orbitals that are filled differently in different orders, or from longer couplings than could be fitted.", "They are fitted to E = −Σ J e·e over pairs of unit vectors, so a positive J favours parallel spins. There is 1 coupling, out to 8.1 Å, which takes in those of longer bonds. The fit misses the energies by 0.01 meV per spin, where those energies span 0.16 meV per spin. The spins are Pu 5.0 μB, by the orders' net moments. Spin–orbit coupling is left out, and the functional describes the f moments of Pu badly, so what follows may be far from the truth.", "The chief couplings in meV, each with the first atom's number of such neighbours: Pu–Pu +0.02 (12 at 8.12 Å).", "All of one atom's couplings add up to: Pu +0.24 meV.", "In the model this order is stable against every small turn, so no spiral, canting or other order lies lower.", "In a classical Monte Carlo (UppASD) it orders at 0.73 K, against 0.91 K in mean field. The order's stiffness depends on distant couplings, which stand in for all longer ones, so the Monte Carlo's figure is rough. The Curie–Weiss temperature is +0.91 K for these classical spins.", "Magnons, by UppASD's linear spin-wave theory without anisotropy: their band is 0.13 meV wide, and the stiffness D of ħω = Dq² is 1.0 meV Å². That is an exchange stiffness A of 0.01 pJ/m. But the long waves depend too much on distant couplings for that to be given as a value.", "The remaining notes are on the crystal's structure and ground state.", "The ground state's moments on plutonium are the spins alone, without the orbital moments that spin–orbit coupling brings. The real moments on plutonium, and their order, may be quite different, or they may vanish.", "The magnetic order is undecided, since the lowest states are too close to rank with confidence. The spins lie 8.1 Å or more apart and hardly couple, so they would be paramagnetic at all but the lowest temperatures."]}, "run_times": {"this_property": ["r²SCAN+U single point, 4 runs (20 atoms, spin-polarised): from 85 s to 2.1 min (both of those: 18 k-points) on 4 vCPUs (Intel Xeon), summing to 6.5 min.", "r²SCAN+U single point, 4 runs (40 atoms, 9 k-points, spin-polarised): 70 s to 2.1 min each on 16 vCPUs (Intel Xeon), summing to 6.0 min.", "UppASD, classical Heisenberg Monte Carlo temperature scan with the model's ground state and spin waves (1 spin and 6 couplings per cell, supercells of some thousands of spins): 18 s on 16 vCPUs (AMD EPYC).", "Together these used 2.1 vCPU-hours."]}}